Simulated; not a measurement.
{"material": "amorphous Ta₂O₅ on GaN", "family": "amorphous insulators on GaN and silicon carbide", "design": {"channel": "GaN", "host": "Ta", "guest": null, "share": 0.2, "nitrogen": 0}, "what": "one periodic stack of amorphous Ta₂O₅ and GaN(0001), with two interfaces", "formula": "Ga120Ta30H18N120O84", "method": "Quenched from the melt with the learned potential PET-MAD, and partly relaxed in r²SCAN with the channel's inner planes held. The barriers use this stack's line-up, HSE06 edges for the channel, and dielectric-dependent PBE0 edges for the vibrating glass. The channel is two mirrored halves, whose backs are capped with hydrogen and face each other across a gap.", "check_against_measurements": {"summary": "Barriers for holes were compared with 18 photoemission values from three groups, mostly of simple oxides on GaN. A change of insulator within one group's values was 0.63 eV off, against 1.03 eV for predicting no change, but among the metal oxides alone it was hardly better than predicting no change. Barriers for electrons failed the same check (1.6 eV off, no better than no change), and oxynitrides, the interface's own dipole and the other properties are unchecked.", "properties": {"barrier for holes": {"bar": "missed, with an error in a change of 0.63 eV, where 0.5 was allowed and predicting no change gives 1.03", "least_change_taken_as_resolved": "0.65 eV"}}, "failed": {"barrier for electrons": "an error in a change of 1.63 eV, against a bar of 0.50 and 1.60 for predicting no change"}}, "caveats": ["The hybrid's gaps of these glasses can miss those of real films by about 2 eV either way. Silica's is 9.9 eV against a measured 8.9 (Afanas'ev and Stesmans, 2000), and MgO's barriers on GaN are 2.3 eV for holes and 0.1 for electrons, against a measured 1.2 and 2.8 (Supardan and colleagues, 2019)."], "caution": "Some of these results are doubtful; see the notes after them.", "against_photoemission": "In this design's mean, the insulator's conduction edge over the channel's valence edge is 0.82 eV above one group's measured value, and the barrier for holes is 0.46 eV above one group's measured value.", "quench_ps": 13.8, "barriers_ev": {"electrons": 1.131, "holes": 1.394}, "r2scan_gap_at_one_k_point_ev": 2.279, "largest_force_left_ev_angstrom": 0.268, "structure_from_learned_potential": {"lattice_angstrom": [[9.567, 5.524, 0.0], [-9.567, 5.524, 0.0], [0.0, 0.0, 48.917]], "sites_fractional": [["Ga", 0.0003, 0.4994, 0.5733], ["Ga", 0.1698, 0.8373, 0.576], ["Ga", 0.0012, 0.0017, 0.5717], ["Ga", 0.1721, 0.3325, 0.5725], ["Ga", 0.3347, 0.6673, 0.5728], ["Ga", 0.3379, 0.1688, 0.5726], ["Ga", 0.5028, 0.5022, 0.5728], ["Ga", 0.6688, 0.8358, 0.574], ["Ga", 0.5019, 0.0031, 0.5741], ["Ga", 0.6672, 0.3377, 0.5734], ["Ga", 0.8338, 0.6713, 0.5735], ["Ga", 0.8344, 0.1673, 0.5741], ["N", 0.167, 0.6692, 0.5615], ["N", 0.3342, 0.9982, 0.5605], ["N", 0.1696, 0.1652, 0.5599], ["N", 0.3363, 0.5022, 0.5595], ["N", 0.5017, 0.8359, 0.5611], ["N", 0.502, 0.3368, 0.5593], ["N", 0.668, 0.6706, 0.5599], ["N", 0.8339, 0.0021, 0.5598], ["N", 0.6688, 0.171, 0.5608], ["N", 0.835, 0.504, 0.5609], ["N", 0.0035, 0.8338, 0.5608], ["N", 0.0028, 0.3326, 0.561], ["Ga", 0.1667, 0.6676, 0.5211], ["Ga", 0.3332, 0.999, 0.5208], ["Ga", 0.1673, 0.1664, 0.5202], ["Ga", 0.3341, 0.5004, 0.5202], ["Ga", 0.5006, 0.834, 0.5209], ["Ga", 0.5004, 0.3339, 0.5201], ["Ga", 0.6668, 0.6674, 0.5204], ["Ga", 0.8329, 0.0002, 0.5204], ["Ga", 0.6669, 0.1673, 0.5209], ["Ga", 0.8332, 0.5005, 0.5208], ["Ga", 0.0009, 0.8329, 0.5208], ["Ga", 0.0001, 0.3328, 0.5208], ["N", 0.0, 0.5, 0.5074], ["N", 0.1667, 0.8333, 0.5074], ["N", 0.0, 0.0, 0.5074], ["N", 0.1667, 0.3333, 0.5074], ["N", 0.3333, 0.6667, 0.5074], ["N", 0.3333, 0.1667, 0.5074], ["N", 0.5, 0.5, 0.5074], ["N", 0.6667, 0.8333, 0.5074], ["N", 0.5, 0.0, 0.5074], ["N", 0.6667, 0.3333, 0.5074], ["N", 0.8333, 0.6667, 0.5074], ["N", 0.8333, 0.1667, 0.5074], ["Ga", 0.0, 0.5, 0.4674], ["Ga", 0.1667, 0.8333, 0.4674], ["Ga", 0.0, 0.0, 0.4674], ["Ga", 0.1667, 0.3333, 0.4674], ["Ga", 0.3333, 0.6667, 0.4674], ["Ga", 0.3333, 0.1667, 0.4674], ["Ga", 0.5, 0.5, 0.4674], ["Ga", 0.6667, 0.8333, 0.4674], ["Ga", 0.5, 0.0, 0.4674], ["Ga", 0.6667, 0.3333, 0.4674], ["Ga", 0.8333, 0.6667, 0.4674], ["Ga", 0.8333, 0.1667, 0.4674], ["N", 0.1667, 0.6667, 0.4543], ["N", 0.3333, 1.0, 0.4543], ["N", 0.1667, 0.1667, 0.4543], ["N", 0.3333, 0.5, 0.4543], ["N", 0.5, 0.8333, 0.4543], ["N", 0.5, 0.3333, 0.4543], ["N", 0.6667, 0.6667, 0.4543], ["N", 0.8333, 1.0, 0.4543], ["N", 0.6667, 0.1667, 0.4543], ["N", 0.8333, 0.5, 0.4543], ["N", 0.0, 0.8333, 0.4543], ["N", 1.0, 0.3333, 0.4543], ["Ga", 0.1667, 0.6667, 0.4143], ["Ga", 0.3333, 1.0, 0.4143], ["Ga", 0.1667, 0.1667, 0.4143], ["Ga", 0.3333, 0.5, 0.4143], ["Ga", 0.5, 0.8333, 0.4143], ["Ga", 0.5, 0.3333, 0.4143], ["Ga", 0.6667, 0.6667, 0.4143], ["Ga", 0.8333, 1.0, 0.4143], ["Ga", 0.6667, 0.1667, 0.4143], ["Ga", 0.8333, 0.5, 0.4143], ["Ga", 0.0, 0.8333, 0.4143], ["Ga", 1.0, 0.3333, 0.4143], ["N", 0.0, 0.5, 0.4012], ["N", 0.1667, 0.8333, 0.4012], ["N", 0.0, 0.0, 0.4012], ["N", 0.1667, 0.3333, 0.4012], ["N", 0.3333, 0.6667, 0.4012], ["N", 0.3333, 0.1667, 0.4012], ["N", 0.5, 0.5, 0.4012], ["N", 0.6667, 0.8333, 0.4012], ["N", 0.5, 0.0, 0.4012], ["N", 0.6667, 0.3333, 0.4012], ["N", 0.8333, 0.6667, 0.4012], ["N", 0.8333, 0.1667, 0.4012], ["Ga", 0.0, 0.5, 0.3612], ["Ga", 0.1667, 0.8333, 0.3612], ["Ga", 0.0, 0.0, 0.3612], ["Ga", 0.1667, 0.3333, 0.3612], ["Ga", 0.3333, 0.6667, 0.3612], ["Ga", 0.3333, 0.1667, 0.3612], ["Ga", 0.5, 0.5, 0.3612], ["Ga", 0.6667, 0.8333, 0.3612], ["Ga", 0.5, 0.0, 0.3612], ["Ga", 0.6667, 0.3333, 0.3612], ["Ga", 0.8333, 0.6667, 0.3612], ["Ga", 0.8333, 0.1667, 0.3612], ["N", 0.1667, 0.6667, 0.3481], ["N", 0.3333, 1.0, 0.3481], ["N", 0.1667, 0.1667, 0.3481], ["N", 0.3333, 0.5, 0.3481], ["N", 0.5, 0.8333, 0.3481], ["N", 0.5, 0.3333, 0.3481], ["N", 0.6667, 0.6667, 0.3481], ["N", 0.8333, 1.0, 0.3481], ["N", 0.6667, 0.1667, 0.3481], ["N", 0.8333, 0.5, 0.3481], ["N", 0.0, 0.8333, 0.3481], ["N", 1.0, 0.3333, 0.3481], ["H", 0.3333, 1.0, 0.3273], ["H", 0.1667, 0.1667, 0.3273], ["H", 0.3333, 0.5, 0.3273], ["H", 0.5, 0.8333, 0.3273], ["H", 0.6667, 0.6667, 0.3273], ["H", 0.6667, 0.1667, 0.3273], ["H", 0.8333, 0.5, 0.3273], ["H", 0.0, 0.8333, 0.3273], ["H", 1.0, 0.3333, 0.3273], ["Ga", 0.9987, 0.5003, 0.0012], ["Ga", 0.1655, 0.8342, 0.0016], ["Ga", 0.9973, 0.0009, 0.0019], ["Ga", 0.1669, 0.335, 0.9989], ["Ga", 0.3286, 0.6646, 0.0025], ["Ga", 0.3337, 0.1691, 0.9999], ["Ga", 0.496, 0.4984, 0.0009], ["Ga", 0.6603, 0.8289, 0.9986], ["Ga", 0.4962, 0.0004, 0.0009], ["Ga", 0.6656, 0.3307, 0.9995], ["Ga", 0.8286, 0.6643, 0.0009], ["Ga", 0.8332, 0.1676, 0.9994], ["N", 0.1632, 0.6672, 0.0138], ["N", 0.3291, 0.0014, 0.0139], ["N", 0.1658, 0.1685, 0.0126], ["N", 0.3291, 0.4978, 0.0142], ["N", 0.4974, 0.8337, 0.0132], ["N", 0.5013, 0.3344, 0.0135], ["N", 0.6634, 0.6658, 0.0131], ["N", 0.8269, 0.997, 0.0121], ["N", 0.6672, 0.1653, 0.0132], ["N", 0.8308, 0.4987, 0.0127], ["N", 0.9963, 0.832, 0.0139], ["N", 0.0004, 0.3334, 0.0133], ["Ga", 0.1661, 0.6667, 0.0536], ["Ga", 0.3329, 0.0006, 0.0534], ["Ga", 0.1673, 0.1677, 0.0528], ["Ga", 0.3324, 0.4989, 0.0535], ["Ga", 0.5005, 0.8339, 0.053], ["Ga", 0.5006, 0.3335, 0.053], ["Ga", 0.6662, 0.6668, 0.053], ["Ga", 0.8317, 0.9995, 0.0526], ["Ga", 0.6673, 0.1668, 0.0529], ["Ga", 0.8326, 0.4995, 0.0529], ["Ga", 0.9995, 0.8329, 0.0534], ["Ga", 0.0006, 0.333, 0.0529], ["N", 0.0, 0.5, 0.0662], ["N", 0.1667, 0.8333, 0.0662], ["N", 0.0, 0.0, 0.0662], ["N", 0.1667, 0.3333, 0.0662], ["N", 0.3333, 0.6667, 0.0662], ["N", 0.3333, 0.1667, 0.0662], ["N", 0.5, 0.5, 0.0662], ["N", 0.6667, 0.8333, 0.0662], ["N", 0.5, 0.0, 0.0662], ["N", 0.6667, 0.3333, 0.0662], ["N", 0.8333, 0.6667, 0.0662], ["N", 0.8333, 0.1667, 0.0662], ["Ga", 0.0, 0.5, 0.1062], ["Ga", 0.1667, 0.8333, 0.1062], ["Ga", 0.0, 0.0, 0.1062], ["Ga", 0.1667, 0.3333, 0.1062], ["Ga", 0.3333, 0.6667, 0.1062], ["Ga", 0.3333, 0.1667, 0.1062], ["Ga", 0.5, 0.5, 0.1062], ["Ga", 0.6667, 0.8333, 0.1062], ["Ga", 0.5, 0.0, 0.1062], ["Ga", 0.6667, 0.3333, 0.1062], ["Ga", 0.8333, 0.6667, 0.1062], ["Ga", 0.8333, 0.1667, 0.1062], ["N", 0.1667, 0.6667, 0.1193], ["N", 0.3333, 1.0, 0.1193], ["N", 0.1667, 0.1667, 0.1193], ["N", 0.3333, 0.5, 0.1193], ["N", 0.5, 0.8333, 0.1193], ["N", 0.5, 0.3333, 0.1193], ["N", 0.6667, 0.6667, 0.1193], ["N", 0.8333, 1.0, 0.1193], ["N", 0.6667, 0.1667, 0.1193], ["N", 0.8333, 0.5, 0.1193], ["N", 0.0, 0.8333, 0.1193], ["N", 1.0, 0.3333, 0.1193], ["Ga", 0.1667, 0.6667, 0.1593], ["Ga", 0.3333, 1.0, 0.1593], ["Ga", 0.1667, 0.1667, 0.1593], ["Ga", 0.3333, 0.5, 0.1593], ["Ga", 0.5, 0.8333, 0.1593], ["Ga", 0.5, 0.3333, 0.1593], ["Ga", 0.6667, 0.6667, 0.1593], ["Ga", 0.8333, 1.0, 0.1593], ["Ga", 0.6667, 0.1667, 0.1593], ["Ga", 0.8333, 0.5, 0.1593], ["Ga", 0.0, 0.8333, 0.1593], ["Ga", 1.0, 0.3333, 0.1593], ["N", 0.0, 0.5, 0.1724], ["N", 0.1667, 0.8333, 0.1724], ["N", 0.0, 0.0, 0.1724], ["N", 0.1667, 0.3333, 0.1724], ["N", 0.3333, 0.6667, 0.1724], ["N", 0.3333, 0.1667, 0.1724], ["N", 0.5, 0.5, 0.1724], ["N", 0.6667, 0.8333, 0.1724], ["N", 0.5, 0.0, 0.1724], ["N", 0.6667, 0.3333, 0.1724], ["N", 0.8333, 0.6667, 0.1724], ["N", 0.8333, 0.1667, 0.1724], ["Ga", 0.0, 0.5, 0.2124], ["Ga", 0.1667, 0.8333, 0.2124], ["Ga", 0.0, 0.0, 0.2124], ["Ga", 0.1667, 0.3333, 0.2124], ["Ga", 0.3333, 0.6667, 0.2124], ["Ga", 0.3333, 0.1667, 0.2124], ["Ga", 0.5, 0.5, 0.2124], ["Ga", 0.6667, 0.8333, 0.2124], ["Ga", 0.5, 0.0, 0.2124], ["Ga", 0.6667, 0.3333, 0.2124], ["Ga", 0.8333, 0.6667, 0.2124], ["Ga", 0.8333, 0.1667, 0.2124], ["N", 0.1667, 0.6667, 0.2255], ["N", 0.3333, 1.0, 0.2255], ["N", 0.1667, 0.1667, 0.2255], ["N", 0.3333, 0.5, 0.2255], ["N", 0.5, 0.8333, 0.2255], ["N", 0.5, 0.3333, 0.2255], ["N", 0.6667, 0.6667, 0.2255], ["N", 0.8333, 1.0, 0.2255], ["N", 0.6667, 0.1667, 0.2255], ["N", 0.8333, 0.5, 0.2255], ["N", 0.0, 0.8333, 0.2255], ["N", 1.0, 0.3333, 0.2255], ["H", 0.3333, 1.0, 0.2463], ["H", 0.1667, 0.1667, 0.2463], ["H", 0.3333, 0.5, 0.2463], ["H", 0.5, 0.8333, 0.2463], ["H", 0.6667, 0.6667, 0.2463], ["H", 0.6667, 0.1667, 0.2463], ["H", 0.8333, 0.5, 0.2463], ["H", 0.0, 0.8333, 0.2463], ["H", 1.0, 0.3333, 0.2463], ["Ta", 0.1612, 0.8286, 0.7894], ["O", 0.8051, 0.3252, 0.7431], ["O", 0.2408, 0.4296, 0.8228], ["O", 0.2203, 0.3346, 0.6086], ["O", 0.4132, 0.5266, 0.917], ["Ta", 0.6574, 0.5033, 0.635], ["Ta", 0.0076, 0.3514, 0.9434], ["O", 0.1556, 0.4806, 0.9132], ["O", 0.2431, 0.9343, 0.8727], ["O", 0.6596, 0.3534, 0.6113], ["O", 0.839, 0.6812, 0.9626], ["O", 0.1229, 0.6797, 0.6572], ["Ta", 0.0373, 0.4417, 0.8847], ["O", 0.4398, 0.8116, 0.9187], ["O", 0.213, 0.2006, 0.9154], ["O", 0.274, 0.8994, 0.7546], ["Ta", 0.9371, 0.3462, 0.7146], ["O", 0.1129, 0.1001, 0.8656], ["O", 0.5321, 0.838, 0.6613], ["O", 0.5006, 0.8122, 0.8184], ["O", 0.4744, 0.2945, 0.7836], ["O", 0.5386, 0.3426, 0.6556], ["O", 0.3468, 0.0443, 0.6555], ["O", 0.4724, 0.0203, 0.9649], ["O", 0.3123, 0.7567, 0.8717], ["Ta", 0.297, 0.4913, 0.631], ["O", 0.8965, 0.3245, 0.9091], ["O", 0.8108, 0.6851, 0.6112], ["O", 0.9469, 0.4661, 0.7885], ["O", 0.3234, 0.0257, 0.9174], ["O", 0.5919, 0.588, 0.8003], ["Ta", 0.3655, 0.3536, 0.9357], ["Ta", 0.5382, 0.0063, 0.8278], ["Ta", 0.9885, 0.5005, 0.6477], ["O", 0.8307, 0.5262, 0.6497], ["Ta", 0.3724, 0.1512, 0.8087], ["O", 0.4359, 0.5435, 0.6579], ["Ta", 0.3044, 0.5078, 0.7348], ["O", 0.7714, 0.8759, 0.8007], ["O", 0.1414, 0.8287, 0.9636], ["Ta", 0.128, 0.2413, 0.8361], ["O", 0.0112, 0.8758, 0.6563], ["Ta", 0.8715, 0.0785, 0.7963], ["O", 0.9809, 0.9841, 0.6089], ["O", 0.1411, 0.4505, 0.6515], ["Ta", 0.4133, 0.9354, 0.8959], ["O", 0.3302, 0.6437, 0.6102], ["O", 0.0139, 0.8834, 0.91], ["Ta", 0.5659, 0.7107, 0.6782], ["Ta", 0.3335, 0.8601, 0.7227], ["Ta", 0.7015, 0.9838, 0.73], ["O", 0.5397, 0.9914, 0.8653], ["Ta", 0.9936, 0.834, 0.9481], ["O", 0.9954, 0.9836, 0.9641], ["Ta", 0.6799, 0.0166, 0.6356], ["O", 0.9952, 0.7159, 0.7702], ["O", 0.6443, 0.1419, 0.6551], ["O", 0.6568, 0.305, 0.9624], ["O", 0.4976, 0.3233, 0.92], ["O", 0.1264, 0.3864, 0.7175], ["Ta", 0.5106, 0.1692, 0.9414], ["O", 0.303, 0.2345, 0.8314], ["Ta", 0.5335, 0.473, 0.7682], ["O", 0.3604, 0.2055, 0.9627], ["Ta", 0.8856, 0.5169, 0.7573], ["O", 0.7074, 0.5178, 0.7537], ["Ta", 0.5032, 0.1747, 0.6353], ["O", 0.3175, 0.6501, 0.965], ["O", 0.0176, 0.0724, 0.8156], ["O", 0.0201, 0.6172, 0.8862], ["O", 0.686, 0.8556, 0.6118], ["O", 0.8315, 0.1471, 0.7107], ["O", 0.7035, 0.6823, 0.6582], ["O", 0.6029, 0.887, 0.7633], ["O", 0.233, 0.8676, 0.6936], ["O", 0.8725, 0.1957, 0.9622], ["O", 0.1653, 0.3384, 0.9596], ["O", 0.0575, 0.303, 0.8658], ["O", 0.8106, 0.9754, 0.6551], ["O", 0.5324, 0.9799, 0.7192], ["O", 0.3833, 0.1689, 0.6081], ["O", 0.9926, 0.2745, 0.8105], ["O", 0.7174, 0.086, 0.8123], ["O", 0.0873, 0.7892, 0.8268], ["O", 0.2122, 0.6846, 0.7965], ["Ta", 0.1755, 0.8709, 0.6522], ["O", 0.2019, 0.022, 0.7912], ["O", 0.5723, 0.0974, 0.9124], ["Ta", 0.457, 0.6797, 0.9416], ["O", 0.6908, 0.8413, 0.709], ["O", 0.0903, 0.5395, 0.8439], ["O", 0.9996, 0.5486, 0.7272], ["O", 0.9068, 0.3778, 0.6793], ["O", 0.4445, 0.602, 0.7068], ["Ta", 0.1258, 0.4875, 0.8023], ["Ta", 0.5828, 0.7585, 0.7916], ["O", 0.5207, 0.5083, 0.6105], ["O", 0.4732, 0.6179, 0.7623], ["O", 0.2939, 0.6818, 0.7301], ["Ta", 0.8552, 0.8595, 0.6332], ["O", 0.1946, 0.4643, 0.7691], ["O", 0.367, 0.9572, 0.8089], ["O", 0.3817, 0.3878, 0.7421], ["O", 0.4646, 0.5004, 0.9642], ["O", 0.8118, 0.1451, 0.6115], ["O", 0.6201, 0.7926, 0.9613], ["O", 0.8635, 0.076, 0.7587], ["Ta", 0.1422, 0.7248, 0.8578], ["O", 0.003, 0.4882, 0.9632], ["Ta", 0.172, 0.0394, 0.8945], ["O", 0.9851, 0.4787, 0.6104], ["O", 0.1771, 0.8532, 0.6143], ["O", 0.5341, 0.1787, 0.8293], ["O", 0.5238, 0.0184, 0.6121]]}, "structure_after_r2scan": {"lattice_angstrom": [[9.567, 5.524, 0.0], [-9.567, 5.524, 0.0], [0.0, 0.0, 48.917]], "sites_fractional": [["Ga", 0.0003, 0.4981, 0.5735], ["Ga", 0.1694, 0.8352, 0.5763], ["Ga", 0.0012, 0.0001, 0.5717], ["Ga", 0.1724, 0.3318, 0.5725], ["Ga", 0.3354, 0.6654, 0.573], ["Ga", 0.3378, 0.1667, 0.5729], ["Ga", 0.5036, 0.5001, 0.5717], ["Ga", 0.6691, 0.8341, 0.5737], ["Ga", 0.5018, 0.0013, 0.5738], ["Ga", 0.6662, 0.3355, 0.5741], ["Ga", 0.8333, 0.6692, 0.5739], ["Ga", 0.8343, 0.1658, 0.574], ["N", 0.1676, 0.6677, 0.5618], ["N", 0.3337, 0.9963, 0.5606], ["N", 0.1699, 0.1644, 0.5601], ["N", 0.3365, 0.5006, 0.5594], ["N", 0.5018, 0.8341, 0.561], ["N", 0.5017, 0.3334, 0.5592], ["N", 0.6691, 0.6697, 0.5597], ["N", 0.8343, 0.0011, 0.5597], ["N", 0.669, 0.1699, 0.5609], ["N", 0.8345, 0.5021, 0.5612], ["N", 0.0032, 0.8319, 0.561], ["N", 0.003, 0.3317, 0.5611], ["Ga", 0.1668, 0.6676, 0.5213], ["Ga", 0.333, 0.9988, 0.5209], ["Ga", 0.1675, 0.1664, 0.5203], ["Ga", 0.3339, 0.5003, 0.5201], ["Ga", 0.5005, 0.8337, 0.5209], ["Ga", 0.5004, 0.3332, 0.5201], ["Ga", 0.6673, 0.6675, 0.5203], ["Ga", 0.833, 0.0002, 0.5203], ["Ga", 0.6669, 0.1674, 0.5209], ["Ga", 0.833, 0.5003, 0.521], ["Ga", 0.0008, 0.8325, 0.5209], ["Ga", 0.0001, 0.3327, 0.5208], ["N", 0.0, 0.5, 0.5074], ["N", 0.1667, 0.8333, 0.5074], ["N", 0.0, 0.0, 0.5074], ["N", 0.1667, 0.3333, 0.5074], ["N", 0.3333, 0.6667, 0.5074], ["N", 0.3333, 0.1667, 0.5074], ["N", 0.5, 0.5, 0.5074], ["N", 0.6667, 0.8333, 0.5074], ["N", 0.5, 0.0, 0.5074], ["N", 0.6667, 0.3333, 0.5074], ["N", 0.8333, 0.6667, 0.5074], ["N", 0.8333, 0.1667, 0.5074], ["Ga", 0.0, 0.5, 0.4674], ["Ga", 0.1667, 0.8333, 0.4674], ["Ga", 0.0, 0.0, 0.4674], ["Ga", 0.1667, 0.3333, 0.4674], ["Ga", 0.3333, 0.6667, 0.4674], ["Ga", 0.3333, 0.1667, 0.4674], ["Ga", 0.5, 0.5, 0.4674], ["Ga", 0.6667, 0.8333, 0.4674], ["Ga", 0.5, 0.0, 0.4674], ["Ga", 0.6667, 0.3333, 0.4674], ["Ga", 0.8333, 0.6667, 0.4674], ["Ga", 0.8333, 0.1667, 0.4674], ["N", 0.1667, 0.6667, 0.4543], ["N", 0.3333, 1.0, 0.4543], ["N", 0.1667, 0.1667, 0.4543], ["N", 0.3333, 0.5, 0.4543], ["N", 0.5, 0.8333, 0.4543], ["N", 0.5, 0.3333, 0.4543], ["N", 0.6667, 0.6667, 0.4543], ["N", 0.8333, 1.0, 0.4543], ["N", 0.6667, 0.1667, 0.4543], ["N", 0.8333, 0.5, 0.4543], ["N", 0.0, 0.8333, 0.4543], ["N", 1.0, 0.3333, 0.4543], ["Ga", 0.1667, 0.6667, 0.4143], ["Ga", 0.3333, 1.0, 0.4143], ["Ga", 0.1667, 0.1667, 0.4143], ["Ga", 0.3333, 0.5, 0.4143], ["Ga", 0.5, 0.8333, 0.4143], ["Ga", 0.5, 0.3333, 0.4143], ["Ga", 0.6667, 0.6667, 0.4143], ["Ga", 0.8333, 1.0, 0.4143], ["Ga", 0.6667, 0.1667, 0.4143], ["Ga", 0.8333, 0.5, 0.4143], ["Ga", 0.0, 0.8333, 0.4143], ["Ga", 1.0, 0.3333, 0.4143], ["N", 0.0, 0.5, 0.4012], ["N", 0.1667, 0.8333, 0.4012], ["N", 0.0, 0.0, 0.4012], ["N", 0.1667, 0.3333, 0.4012], ["N", 0.3333, 0.6667, 0.4012], ["N", 0.3333, 0.1667, 0.4012], ["N", 0.5, 0.5, 0.4012], ["N", 0.6667, 0.8333, 0.4012], ["N", 0.5, 0.0, 0.4012], ["N", 0.6667, 0.3333, 0.4012], ["N", 0.8333, 0.6667, 0.4012], ["N", 0.8333, 0.1667, 0.4012], ["Ga", 0.0, 0.5, 0.3612], ["Ga", 0.1667, 0.8333, 0.3612], ["Ga", 0.0, 0.0, 0.3612], ["Ga", 0.1667, 0.3333, 0.3612], ["Ga", 0.3333, 0.6667, 0.3612], ["Ga", 0.3333, 0.1667, 0.3612], ["Ga", 0.5, 0.5, 0.3612], ["Ga", 0.6667, 0.8333, 0.3612], ["Ga", 0.5, 0.0, 0.3612], ["Ga", 0.6667, 0.3333, 0.3612], ["Ga", 0.8333, 0.6667, 0.3612], ["Ga", 0.8333, 0.1667, 0.3612], ["N", 0.1667, 0.6667, 0.3481], ["N", 0.3333, 1.0, 0.3481], ["N", 0.1667, 0.1667, 0.3481], ["N", 0.3333, 0.5, 0.3481], ["N", 0.5, 0.8333, 0.3481], ["N", 0.5, 0.3333, 0.3481], ["N", 0.6667, 0.6667, 0.3481], ["N", 0.8333, 1.0, 0.3481], ["N", 0.6667, 0.1667, 0.3481], ["N", 0.8333, 0.5, 0.3481], ["N", 0.0, 0.8333, 0.3481], ["N", 1.0, 0.3333, 0.3481], ["H", 0.3333, 1.0, 0.3273], ["H", 0.1667, 0.1667, 0.3273], ["H", 0.3333, 0.5, 0.3273], ["H", 0.5, 0.8333, 0.3273], ["H", 0.6667, 0.6667, 0.3273], ["H", 0.6667, 0.1667, 0.3273], ["H", 0.8333, 0.5, 0.3273], ["H", 0.0, 0.8333, 0.3273], ["H", 1.0, 0.3333, 0.3273], ["Ga", 0.0002, 0.5008, 0.0007], ["Ga", 0.1669, 0.8352, 0.0015], ["Ga", 0.9979, 0.0014, 0.002], ["Ga", 0.1677, 0.3351, 0.9985], ["Ga", 0.3299, 0.6652, 0.0013], ["Ga", 0.3356, 0.1702, 0.9997], ["Ga", 0.4962, 0.4989, 0.0006], ["Ga", 0.6606, 0.8296, 0.998], ["Ga", 0.497, 0.0013, 0.001], ["Ga", 0.667, 0.3316, 0.9997], ["Ga", 0.8284, 0.6637, 0.0011], ["Ga", 0.8346, 0.1686, 0.9988], ["N", 0.165, 0.6678, 0.0134], ["N", 0.3302, 0.0026, 0.0138], ["N", 0.1672, 0.169, 0.0124], ["N", 0.3296, 0.4988, 0.0138], ["N", 0.4979, 0.8337, 0.0128], ["N", 0.5026, 0.3355, 0.0134], ["N", 0.6635, 0.6667, 0.0129], ["N", 0.8273, 0.9978, 0.0119], ["N", 0.6687, 0.166, 0.0131], ["N", 0.8327, 0.4991, 0.0128], ["N", 0.9969, 0.8323, 0.0139], ["N", 0.0014, 0.3339, 0.0131], ["Ga", 0.1665, 0.6667, 0.0533], ["Ga", 0.3329, 0.0008, 0.0534], ["Ga", 0.1676, 0.168, 0.0528], ["Ga", 0.3323, 0.4992, 0.0532], ["Ga", 0.5002, 0.8336, 0.0528], ["Ga", 0.5007, 0.3338, 0.053], ["Ga", 0.666, 0.667, 0.0529], ["Ga", 0.8314, 0.9996, 0.0525], ["Ga", 0.6675, 0.1668, 0.0528], ["Ga", 0.833, 0.4995, 0.053], ["Ga", 0.9996, 0.833, 0.0535], ["Ga", 0.0006, 0.3331, 0.0528], ["N", 0.0, 0.5, 0.0662], ["N", 0.1667, 0.8333, 0.0662], ["N", 0.0, 0.0, 0.0662], ["N", 0.1667, 0.3333, 0.0662], ["N", 0.3333, 0.6667, 0.0662], ["N", 0.3333, 0.1667, 0.0662], ["N", 0.5, 0.5, 0.0662], ["N", 0.6667, 0.8333, 0.0662], ["N", 0.5, 0.0, 0.0662], ["N", 0.6667, 0.3333, 0.0662], ["N", 0.8333, 0.6667, 0.0662], ["N", 0.8333, 0.1667, 0.0662], ["Ga", 0.0, 0.5, 0.1062], ["Ga", 0.1667, 0.8333, 0.1062], ["Ga", 0.0, 0.0, 0.1062], ["Ga", 0.1667, 0.3333, 0.1062], ["Ga", 0.3333, 0.6667, 0.1062], ["Ga", 0.3333, 0.1667, 0.1062], ["Ga", 0.5, 0.5, 0.1062], ["Ga", 0.6667, 0.8333, 0.1062], ["Ga", 0.5, 0.0, 0.1062], ["Ga", 0.6667, 0.3333, 0.1062], ["Ga", 0.8333, 0.6667, 0.1062], ["Ga", 0.8333, 0.1667, 0.1062], ["N", 0.1667, 0.6667, 0.1193], ["N", 0.3333, 1.0, 0.1193], ["N", 0.1667, 0.1667, 0.1193], ["N", 0.3333, 0.5, 0.1193], ["N", 0.5, 0.8333, 0.1193], ["N", 0.5, 0.3333, 0.1193], ["N", 0.6667, 0.6667, 0.1193], ["N", 0.8333, 1.0, 0.1193], ["N", 0.6667, 0.1667, 0.1193], ["N", 0.8333, 0.5, 0.1193], ["N", 0.0, 0.8333, 0.1193], ["N", 1.0, 0.3333, 0.1193], ["Ga", 0.1667, 0.6667, 0.1593], ["Ga", 0.3333, 1.0, 0.1593], ["Ga", 0.1667, 0.1667, 0.1593], ["Ga", 0.3333, 0.5, 0.1593], ["Ga", 0.5, 0.8333, 0.1593], ["Ga", 0.5, 0.3333, 0.1593], ["Ga", 0.6667, 0.6667, 0.1593], ["Ga", 0.8333, 1.0, 0.1593], ["Ga", 0.6667, 0.1667, 0.1593], ["Ga", 0.8333, 0.5, 0.1593], ["Ga", 0.0, 0.8333, 0.1593], ["Ga", 1.0, 0.3333, 0.1593], ["N", 0.0, 0.5, 0.1724], ["N", 0.1667, 0.8333, 0.1724], ["N", 0.0, 0.0, 0.1724], ["N", 0.1667, 0.3333, 0.1724], ["N", 0.3333, 0.6667, 0.1724], ["N", 0.3333, 0.1667, 0.1724], ["N", 0.5, 0.5, 0.1724], ["N", 0.6667, 0.8333, 0.1724], ["N", 0.5, 0.0, 0.1724], ["N", 0.6667, 0.3333, 0.1724], ["N", 0.8333, 0.6667, 0.1724], ["N", 0.8333, 0.1667, 0.1724], ["Ga", 0.0, 0.5, 0.2124], ["Ga", 0.1667, 0.8333, 0.2124], ["Ga", 0.0, 0.0, 0.2124], ["Ga", 0.1667, 0.3333, 0.2124], ["Ga", 0.3333, 0.6667, 0.2124], ["Ga", 0.3333, 0.1667, 0.2124], ["Ga", 0.5, 0.5, 0.2124], ["Ga", 0.6667, 0.8333, 0.2124], ["Ga", 0.5, 0.0, 0.2124], ["Ga", 0.6667, 0.3333, 0.2124], ["Ga", 0.8333, 0.6667, 0.2124], ["Ga", 0.8333, 0.1667, 0.2124], ["N", 0.1667, 0.6667, 0.2255], ["N", 0.3333, 1.0, 0.2255], ["N", 0.1667, 0.1667, 0.2255], ["N", 0.3333, 0.5, 0.2255], ["N", 0.5, 0.8333, 0.2255], ["N", 0.5, 0.3333, 0.2255], ["N", 0.6667, 0.6667, 0.2255], ["N", 0.8333, 1.0, 0.2255], ["N", 0.6667, 0.1667, 0.2255], ["N", 0.8333, 0.5, 0.2255], ["N", 0.0, 0.8333, 0.2255], ["N", 1.0, 0.3333, 0.2255], ["H", 0.3333, 1.0, 0.2463], ["H", 0.1667, 0.1667, 0.2463], ["H", 0.3333, 0.5, 0.2463], ["H", 0.5, 0.8333, 0.2463], ["H", 0.6667, 0.6667, 0.2463], ["H", 0.6667, 0.1667, 0.2463], ["H", 0.8333, 0.5, 0.2463], ["H", 0.0, 0.8333, 0.2463], ["H", 1.0, 0.3333, 0.2463], ["Ta", 0.1206, 0.7815, 0.7885], ["O", 0.7856, 0.2832, 0.741], ["O", 0.2349, 0.3911, 0.8185], ["O", 0.2175, 0.3356, 0.6089], ["O", 0.4262, 0.5289, 0.9162], ["Ta", 0.6457, 0.4984, 0.6364], ["Ta", 0.0121, 0.3527, 0.9428], ["O", 0.1708, 0.4682, 0.9128], ["O", 0.2354, 0.91, 0.8754], ["O", 0.6544, 0.3452, 0.6119], ["O", 0.8365, 0.6755, 0.963], ["O", 0.1128, 0.6729, 0.6589], ["Ta", 0.0603, 0.4447, 0.8835], ["O", 0.4427, 0.8079, 0.9147], ["O", 0.2183, 0.1951, 0.9155], ["O", 0.262, 0.8716, 0.7581], ["Ta", 0.9277, 0.3182, 0.7122], ["O", 0.1098, 0.0828, 0.8667], ["O", 0.5263, 0.8243, 0.66], ["O", 0.4779, 0.7733, 0.8153], ["O", 0.4181, 0.2511, 0.7805], ["O", 0.5348, 0.3324, 0.6562], ["O", 0.3472, 0.0336, 0.6559], ["O", 0.4748, 0.0212, 0.965], ["O", 0.3743, 0.802, 0.8605], ["Ta", 0.3013, 0.4893, 0.6316], ["O", 0.9116, 0.3417, 0.9079], ["O", 0.8103, 0.6815, 0.6117], ["O", 0.9319, 0.4279, 0.7872], ["O", 0.3386, 0.0356, 0.9161], ["O", 0.5678, 0.5474, 0.7978], ["Ta", 0.371, 0.354, 0.9349], ["Ta", 0.5023, 0.9531, 0.8302], ["Ta", 0.9823, 0.4937, 0.6478], ["O", 0.8237, 0.5158, 0.6496], ["Ta", 0.3378, 0.1002, 0.8056], ["O", 0.4561, 0.532, 0.6555], ["Ta", 0.2953, 0.4917, 0.7317], ["O", 0.7581, 0.841, 0.7983], ["O", 0.1436, 0.8324, 0.9637], ["Ta", 0.1213, 0.2149, 0.8361], ["O", 0.012, 0.8764, 0.6566], ["Ta", 0.8473, 0.0462, 0.7999], ["O", 0.981, 0.9811, 0.6088], ["O", 0.1514, 0.4602, 0.6524], ["Ta", 0.427, 0.9481, 0.8941], ["O", 0.3371, 0.6406, 0.6103], ["O", 0.0118, 0.8776, 0.9111], ["Ta", 0.5672, 0.7061, 0.6779], ["Ta", 0.3238, 0.8468, 0.7245], ["Ta", 0.6894, 0.9683, 0.731], ["O", 0.5396, 0.0534, 0.8635], ["Ta", 0.9906, 0.8309, 0.949], ["O", 0.9918, 0.9816, 0.9643], ["Ta", 0.6807, 0.0119, 0.635], ["O", 0.9614, 0.6733, 0.7687], ["O", 0.64, 0.1313, 0.6552], ["O", 0.6642, 0.3081, 0.9625], ["O", 0.5048, 0.3243, 0.9198], ["O", 0.1172, 0.3652, 0.7153], ["Ta", 0.5186, 0.1716, 0.9416], ["O", 0.2929, 0.1901, 0.8315], ["Ta", 0.5057, 0.4326, 0.7657], ["O", 0.3662, 0.2069, 0.9625], ["Ta", 0.8579, 0.467, 0.7562], ["O", 0.6793, 0.4656, 0.7529], ["Ta", 0.5014, 0.1678, 0.6352], ["O", 0.3227, 0.6548, 0.9635], ["O", 0.9988, 0.0423, 0.8179], ["O", 0.0797, 0.6329, 0.8834], ["O", 0.686, 0.8512, 0.6115], ["O", 0.8325, 0.1196, 0.7102], ["O", 0.7111, 0.6823, 0.6589], ["O", 0.5855, 0.8529, 0.7622], ["O", 0.2279, 0.8616, 0.6957], ["O", 0.8755, 0.1978, 0.9615], ["O", 0.1679, 0.3377, 0.9596], ["O", 0.0678, 0.2943, 0.8654], ["O", 0.8067, 0.9689, 0.6552], ["O", 0.5235, 0.9692, 0.7207], ["O", 0.377, 0.162, 0.6087], ["O", 0.9797, 0.249, 0.812], ["O", 0.7002, 0.0288, 0.8217], ["O", 0.0451, 0.7389, 0.8264], ["O", 0.188, 0.654, 0.7952], ["Ta", 0.1727, 0.8648, 0.6527], ["O", 0.1644, 0.9777, 0.79], ["O", 0.5834, 0.0958, 0.9139], ["Ta", 0.4618, 0.6832, 0.94], ["O", 0.6796, 0.8252, 0.7096], ["O", 0.1219, 0.5342, 0.8424], ["O", 0.9774, 0.5128, 0.7266], ["O", 0.9002, 0.352, 0.6768], ["O", 0.4263, 0.588, 0.7031], ["Ta", 0.1137, 0.4536, 0.8009], ["Ta", 0.5693, 0.724, 0.7898], ["O", 0.5241, 0.5011, 0.6089], ["O", 0.4611, 0.589, 0.7593], ["O", 0.2809, 0.6652, 0.7289], ["Ta", 0.8565, 0.8555, 0.6331], ["O", 0.1833, 0.443, 0.7672], ["O", 0.3017, 0.9006, 0.8212], ["O", 0.3671, 0.3658, 0.7367], ["O", 0.466, 0.5006, 0.9639], ["O", 0.8128, 0.1425, 0.6114], ["O", 0.6226, 0.7959, 0.9604], ["O", 0.8335, 0.0601, 0.7623], ["Ta", 0.1739, 0.7301, 0.8506], ["O", 0.011, 0.4908, 0.9627], ["Ta", 0.1725, 0.028, 0.8956], ["O", 0.9888, 0.4784, 0.6107], ["O", 0.1734, 0.8461, 0.6147], ["O", 0.5159, 0.1045, 0.8086], ["O", 0.5235, 0.0149, 0.6116]]}, "definitions": "The barrier for holes is the channel's valence edge less the insulator's, and that for electrons is the insulator's conduction edge less the channel's. By our own rule, the glass's valence edge passes over one filled level for every 20 anions, which in oxides usually puts it 0.2 to 0.7 eV under the highest, and with nitrogen can put it further. Its conduction edge passes over up to as many empty levels that are spread over fewer than ten atoms.", "notes_on_the_results": {"known_limit": "Against 12 measured cases on GaN and SiC, ten of this method's conduction edges were within about 0.8 eV, as often high as low. MgO's was about 3 eV too low, and that of an oxide of Al and Ti 1.5 eV too high. So a change in the barrier for electrons between insulators was no better than predicting none. "}, "run_times": ["r²SCAN and HSE06 on the channel's crystal (4 atoms): 11 s on 16 vCPUs (Intel Xeon).", "melt, quench and vibrations of the glass with PET-MAD, 6 runs (98 atoms): 900 to 1,981 s each on 4 vCPUs (AMD EPYC, Intel Xeon).", "r²SCAN relaxation of the glass in the DFT code, 6 runs (98 atoms): 135 to 507 s each on 16 vCPUs (AMD EPYC, Intel Xeon).", "levels of the glass in the DFT code, once with HSE06 and twice with dielectric-dependent PBE0, 6 runs (98 atoms): 205 to 414 s each on 16 vCPUs (AMD EPYC).", "melt and quench of the insulator on the channel with PET-MAD, 10 runs (282 atoms): 647 to 1,406 s each on 16 vCPUs (AMD EPYC, Intel Xeon).", "r²SCAN relaxation of the stack in the DFT code, 10 runs (372 atoms): 353 to 814 s each on 16 vCPUs (AMD EPYC, Intel Xeon)."]}